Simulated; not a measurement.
{"material": "A free film of monoclinic (P2₁/c) ZrO2 with (-111) faces, 8 layers of cations thick, at its crystal's own lattice, with 4 × (H2O taken up) on each face of the cell", "series": ["A free film of monoclinic (P2₁/c) ZrO2 with (-111) faces, 8 layers of cations thick, at its crystal's own lattice, with both faces ended alike. What changes is the ending.", "A free film of monoclinic (P2₁/c) ZrO2 with (-111) faces, at its crystal's own lattice, with 4 × (H2O taken up) on each face of the cell. What changes is the thickness.", "A free film of a compound in the phase monoclinic (P2₁/c) with (-111) faces, 8 layers of cations thick, at its crystal's own lattice, with 4 × (H2O taken up) on each face of the cell. What changes is the compound.", "A free film of ZrO2 with faces that come from the fluorite cube's {111}, 8 layers of cations thick, at its crystal's own lattice, with 4 × (H2O taken up) on each face of the cell. What changes is the phase and its face."], "method": "Plane-wave PAW DFT in VASP 6.6.1, with static nuclei and a 600 eV cutoff, on a neutral periodic film of Zr32O72H16 with 14 Å of vacuum and a dipole correction. It was cut from the crystal's r²SCAN+rVV10 structure (indexed on a cell of 5.130, 5.234 and 5.291 Å at 90.0°, 99.1° and 90.0°), with a face of 6.760 × 7.328 Å at 63.6°. Energies are on a 1×2 k-mesh that is shifted off Γ. Levels are on a 2×2 one with Γ, which can miss a band's edge, and so are HSE06's energies, as differences from r²SCAN+rVV10's. One-shot HSE06 is HSE06's energy and levels on r²SCAN+rVV10's orbitals, without self-consistency. There is no vibrational energy, substrate or electrode. The learned potential PET-MAD, with an electrostatic term of ours, relaxed 909 arrangements of a face on 1 cut of the crystal, with the inside held, and then 48 whole films. It also relaxed 3 starts made from the forms that like films take at another thickness or strain, in a smaller cell or in a like compound. With steps from PET-MAD, r²SCAN+rVV10 relaxed 4 structures, and this is the lowest that keeps the phase. The others ended +0.01, +0.03 and +0.06 eV from it. No larger cell was searched, and no other phase unless this film or a like one fell into it. Every atom was free, with no symmetry. The other functionals' values are single points on that structure and on its crystal's. By our own marks, a film keeps its phase if at most a twentieth of its middle layers' bonds break, as few are new, and as vectors they lie within 0.42 Å of the crystal's on average. A bond that moves by over 1.2 Å counts as broken.", "known_errors": ["r²SCAN+rVV10's adsorption energies of water, with no vibrations, against 10 heats measured on oxides' powders: 39% off on average (our mark is 25%), and 10 are too large in size; the changes between them are 59% off (mark 50%), and 26 of 33 go the right way. This missed our marks.", "r²SCAN+rVV10's adsorption energies of water and ammonia, with no vibrations, against 6 from thermal desorption off single faces of TiO2 and MgO: 24% off on average (our mark is 25%), and 5 are too large in size; the changes between them are 40% off (mark 50%), and 6 of 6 go the right way. This met our marks.", "r²SCAN+rVV10's surface energies with water, against 7 measured on powders: 62% off on average (our mark is 25%), and 0 are too large in size; the changes between them are 92% off (mark 50%), and 13 of 17 go the right way. This missed our marks.", "The crystals' ionisation energies in HSE06, one-shot or self-consistent, against 9 from photoemission on oxides and GaN: 7% off on average (our mark is 10%), and 3 are too large in size; the changes between them are 71% off (mark 50%), and 24 of 27 go the right way. This missed our marks.", "A search with twice the effort, from another seed, found a lower form, by over 0.02 J/m², in 3 of 34 films with an ending or moved ions that keep their phase. The largest gain was 0.09 J/m², or 8% of their mean surface energy.", "The records give the forms so found, but a film with no such start may have missed as much.", "With hydrogen on the faces, the levels depend on which of several nearly tied arrangements is lowest. In 33 of our first 94 watered films with several forms, those within 0.1 eV of each other differed by over 0.5 eV in the vacuum's step, and by up to 1.9 eV, or 30% of an ionisation energy.", "In PBEsol, Quantum ESPRESSO's energies for each area differ from VASP's by 1.1% on average, in 82 of our bare films.", "On average over the 319 of our bare ZrO2 films that had both, one-shot HSE06 differs from self-consistent HSE06 by 0.2% in the energy for each area, +0.05 eV (+0.6%) in the ionisation energy and +0.12 eV (+2.4%) in the gap."], "doubts": ["Some of these results are doubtful; see the notes after them."], "thickness_at_the_crystal's_density_nm": 2.53, "r²SCAN+rVV10_phase": "Of the 134 bonds that its middle has as cut, it has broken 0, and it has made 0 new. As vectors they lie 0.02 Å from the crystal's. The coordination there is 6.7. So it keeps its phase.", "energies": {"about": "The film's energy over that of its crystal and the gases, for the area of its two faces, so it's their mean. The cell takes up 8 H2O, as free molecules at 0 K.", "surface_energy_J_per_m2": {"r²SCAN+rVV10": -0.396, "r²SCAN": -0.422, "PBEsol": -0.502, "LDA": -0.809, "one-shot HSE06": -0.301}, "the_compound's_usual_phase": "monoclinic (P2₁/c)", "the_film's_energy_over_that_phase's_crystal_and_the_gases_meV_per_cation": {"r²SCAN+rVV10": -68.5, "r²SCAN": -73.1, "PBEsol": -86.9, "LDA": -140.0, "one-shot HSE06": -52.0}, "coverage": "9.01 × (H2O taken up) per nm²", "energy_of_the_change_from_the_bare_film_eV": {"for": "each (H2O taken up)", "r²SCAN+rVV10": -1.217, "r²SCAN": -1.08, "PBEsol": -1.095, "LDA": -1.455, "one-shot HSE06": -0.929, "methods_agree_on_the_sign": "yes"}}, "r²SCAN+rVV10_stress": {"about": "The film's stress beyond its crystal's, as the mean of its two faces. It's positive where a face would shrink, and x is along the cell's first axis.", "surface_stress_N_per_m": {"xx": 1.25, "yy": 1.64, "xy": 0.08}}, "levels_eV": {"the_top's_vacuum_over_the_bottom's": {"r²SCAN+rVV10": -0.06, "r²SCAN": -0.06, "PBEsol": -0.05, "LDA": -0.05}, "about_the_edges": "Against the vacuum beside each face. The film's own edges are its last filled and first empty levels, wherever in the film they lie. The crystal's edges are those of the bulk, placed by the mean potential at the middle layers' cations, so they leave out surface states and confinement.", "the_film's_own_edges": {"r²SCAN+rVV10": {"top": {"ionisation_energy": 5.58, "electron_affinity": 1.4}, "bottom": {"ionisation_energy": 5.64, "electron_affinity": 1.46}, "gap": 4.17}, "one-shot HSE06": {"top": {"ionisation_energy": 6.31, "electron_affinity": 0.97}, "bottom": {"ionisation_energy": 6.36, "electron_affinity": 1.03}, "gap": 5.34}}, "the_crystal's_edges": {"r²SCAN+rVV10": {"top": {"ionisation_energy": 5.58, "electron_affinity": 1.43}, "bottom": {"ionisation_energy": 5.64, "electron_affinity": 1.49}, "gap": 4.15}, "one-shot HSE06": {"top": {"ionisation_energy": 6.31, "electron_affinity": 1.0}, "bottom": {"ionisation_energy": 6.36, "electron_affinity": 1.05}, "gap": 5.31}}, "change_in_the_crystal's_ionisation_energy_from_the_bare_film_as_the_faces'_mean": {"r²SCAN+rVV10": -1.56, "one-shot HSE06": -1.56, "methods_agree_on_the_sign": "yes"}}, "r²SCAN+rVV10_structure": {"about": "Coordinations are Hoppe's effective ones, with their weighted bond lengths. An anion's charge is Bader's, with its hydrogens'. A face's anions are those down to 1.2 Å under its outer layer of cations.", "space_group_within_0.05_A": "P1", "its_cut_leaves_two_like_faces": true, "the_crystal": {"coordination": 6.7, "bond_A": 2.143, "bader_charge_e": 2.68, "anions": ["4 O on 3 cations at 2.10 Å, -1.31 e", "4 O on 4 cations at 2.21 Å, -1.36 e"]}, "layers_of_cations_from_the_top": {"coordination": [6.7, 6.7, 6.7, 6.7, 6.7, 6.7, 6.8, 6.7], "bond_A": [2.15, 2.142, 2.142, 2.143, 2.143, 2.143, 2.143, 2.152], "bader_charge_e": [2.68, 2.68, 2.68, 2.68, 2.68, 2.68, 2.68, 2.68]}, "spacings_between_them_A": [3.161, 3.168, 3.167, 3.167, 3.165, 3.163, 3.154], "their_changes_from_the_crystal's_percent": [0.0, 0.2, 0.2, 0.2, 0.2, 0.1, -0.2], "each_face's_anions_and_any_foreign_ones_inside": {"top": ["4 O on 3 cations at 2.13 Å, -1.32 e", "2 O on 4 cations at 2.20 Å, -1.36 e", "1 OH on 1 cation at 2.17 Å, -0.69 e", "1 OH on 2 cations at 2.21 Å, -0.70 e", "1 OH2 on 0 cations, -0.02 e", "2 OH2 on 1 cation at 2.37 Å, +0.00 e"], "bottom": ["4 O on 3 cations at 2.14 Å, -1.32 e", "2 O on 4 cations at 2.19 Å, -1.36 e", "1 OH on 1 cation at 2.17 Å, -0.70 e", "1 OH on 2 cations at 2.19 Å, -0.70 e", "1 OH2 on 0 cations, -0.01 e", "2 OH2 on 1 cation at 2.35 Å, +0.00 e"]}, "cell_A": [[6.76, 0.0, 0.0], [3.255, 6.566, 0.0], [0.0, 0.0, 44.5]], "fractional_positions": {"H": "0.8561 0.4446 0.8423; 0.0361 0.5925 0.8133; 0.7354 0.5555 0.8126; 0.3751 0.1427 0.8081; 0.5258 0.9082 0.8053; 0.3985 0.6787 0.8027; 0.0170 0.8003 0.8006; 0.8665 0.2189 0.7951; 0.9456 0.5933 0.2059; 0.7883 0.9885 0.2026; 0.5334 0.1061 0.1997; 0.2620 0.9925 0.1968; 0.4384 0.5975 0.1959; 0.1844 0.2909 0.1868; 0.2263 0.5914 0.1822; 0.0485 0.4015 0.1577", "O": "0.8839 0.4581 0.8214; 0.5297 0.0453 0.8070; 0.1196 0.6566 0.8031; 0.5202 0.7044 0.7960; 0.8855 0.1154 0.7803; 0.2309 0.2598 0.7668; 0.7912 0.7801 0.7609; 0.4824 0.4249 0.7559; 0.2056 0.8015 0.7472; 0.8797 0.4422 0.7340; 0.4381 0.9740 0.7296; 0.7974 0.0953 0.7224; 0.1761 0.5080 0.7065; 0.5359 0.6254 0.6981; 0.0961 0.1464 0.6934; 0.7776 0.7952 0.6828; 0.5003 0.1718 0.6741; 0.1827 0.8186 0.6635; 0.7424 0.3416 0.6591; 0.1009 0.4631 0.6506; 0.4825 0.8693 0.6352; 0.8390 0.9930 0.6269; 0.3993 0.5157 0.6224; 0.0814 0.1636 0.6122; 0.8040 0.5386 0.6025; 0.4866 0.1864 0.5924; 0.0465 0.7091 0.5879; 0.4022 0.8341 0.5793; 0.7879 0.2347 0.5642; 0.1436 0.3597 0.5556; 0.7035 0.8828 0.5512; 0.3860 0.5307 0.5413; 0.1081 0.9054 0.5310; 0.7911 0.5533 0.5212; 0.3506 0.0762 0.5167; 0.7057 0.2021 0.5082; 0.0930 0.6004 0.4930; 0.4482 0.7262 0.4845; 0.0076 0.2495 0.4800; 0.6906 0.8974 0.4703; 0.4126 0.2718 0.4598; 0.0956 0.9197 0.4501; 0.6552 0.4428 0.4455; 0.0102 0.5690 0.4369; 0.3980 0.9664 0.4220; 0.7530 0.0925 0.4134; 0.3125 0.6157 0.4088; 0.9954 0.2637 0.3991; 0.7175 0.6379 0.3885; 0.4009 0.2858 0.3789; 0.9602 0.8089 0.3744; 0.3147 0.9358 0.3660; 0.7026 0.3327 0.3507; 0.0586 0.4581 0.3422; 0.6172 0.9821 0.3378; 0.3010 0.6294 0.3282; 0.0224 0.0036 0.3178; 0.7058 0.6523 0.3082; 0.2634 0.1755 0.3033; 0.6215 0.2988 0.2944; 0.0121 0.6925 0.2796; 0.3640 0.8235 0.2721; 0.9233 0.3536 0.2668; 0.6000 0.9970 0.2573; 0.3230 0.3695 0.2442; 0.0164 0.0133 0.2397; 0.5716 0.5419 0.2342; 0.9122 0.6919 0.2221; 0.3033 0.0906 0.2057; 0.6704 0.1266 0.2006; 0.2807 0.6802 0.1924; 0.1093 0.4263 0.1759", "Zr": "0.5918 0.1135 0.7577; 0.1170 0.5621 0.7512; 0.5627 0.6641 0.7478; 0.0861 0.1111 0.7416; 0.8961 0.4848 0.6862; 0.4225 0.9317 0.6801; 0.8554 0.0344 0.6771; 0.3816 0.4824 0.6708; 0.1997 0.8531 0.6151; 0.7257 0.2997 0.6092; 0.1602 0.4019 0.6056; 0.6857 0.8494 0.5996; 0.5043 0.2198 0.5439; 0.0301 0.6670 0.5380; 0.4646 0.7689 0.5344; 0.9896 0.2164 0.5284; 0.8091 0.5863 0.4727; 0.3343 0.0336 0.4668; 0.7688 0.1356 0.4632; 0.2944 0.5828 0.4573; 0.1135 0.9526 0.4017; 0.6392 0.4001 0.3956; 0.0744 0.5013 0.3920; 0.5992 0.9491 0.3862; 0.4197 0.3181 0.3303; 0.9451 0.7655 0.3246; 0.3784 0.8685 0.3212; 0.9044 0.3149 0.3151; 0.7164 0.6868 0.2601; 0.2426 0.1335 0.2536; 0.6884 0.2344 0.2494; 0.2089 0.6850 0.2446"}}, "notes_on_the_results": {"doubts": ["Some of its molecules are on no cation, and can turn at little cost, so its levels and the vacuum's step are those of just one of many nearly tied arrangements."]}, "run_times": ["a crystal's r²SCAN+rVV10 relaxation in VASP, with steps from PET-MAD (12 atoms): 274 s on 16 vCPUs (AMD EPYC).", "a search of the faces with the learned potential PET-MAD, 5 runs (96 to 120 atoms): 116 to 993 s each on 16 vCPUs (AMD EPYC, Intel Xeon).", "a film's r²SCAN+rVV10 relaxation in VASP, with steps from PET-MAD, 5 runs (96 to 120 atoms): 1,153 to 1,965 s each on 32 vCPUs (AMD EPYC, Intel Xeon).", "relaxations with the learned potential PET-MAD, 3 runs (96 to 120 atoms): 43 to 119 s each on 8 vCPUs (AMD EPYC, Intel Xeon).", "a film's single points in VASP, in r²SCAN+rVV10, r²SCAN, PBEsol and the LDA, with Bader's charges by critic2, 2 runs (96 to 120 atoms): 1,687 to 2,736 s each on 32 vCPUs (AMD EPYC).", "a film's one-shot HSE06 single point in VASP, after one in r²SCAN+rVV10, 2 runs (96 to 120 atoms): 2,299 to 4,368 s each on 32 vCPUs (AMD EPYC).", "a crystal's single points in VASP, in r²SCAN+rVV10, r²SCAN, PBEsol and the LDA, with Bader's charges by critic2 (12 atoms): 253 s on 8 vCPUs (AMD EPYC).", "a crystal's one-shot HSE06 single point in VASP, after one in r²SCAN+rVV10, 2 runs (12 atoms): 197 to 276 s each on 8 vCPUs (AMD EPYC).", "a crystal's single points in VASP, in r²SCAN+rVV10, r²SCAN, PBEsol and the LDA, with Bader's charges by critic2 (12 atoms): 179 s on 16 vCPUs (AMD EPYC).", "a molecule's r²SCAN+rVV10 relaxation in VASP, and its single points in the other functionals (3 atoms): 457 s on 16 vCPUs (AMD EPYC)."]}